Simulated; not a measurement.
{"formula": "Rb2B2S5", "space_group": "Pnma", "property": "relaxed structure and formation energy", "method": {"name": "r²SCAN+rVV10", "program": "dft"}, "notes": ["A learned potential took the relaxation's first steps, and DFT finished it. No distortion of lower symmetry was looked for, except any that an order of spins or orbitals brings, so the crystal may be unstable against one.", "The hull is built from a list of measured and predicted phases of these elements, in the same method. Most of those were relaxed by a learned potential and then loosely by DFT, which in a few left the potential's cell as it was.", "A label such as B1 counts that element's sites, in the structure's order.", "The formation energy is relative to bcc Rb, α-rhombohedral B and orthorhombic S₈.", "The gap in r²SCAN+rVV10 is typically 20 to 30% too narrow, by our tests."], "structure": {"cell": {"a": 13.14, "b": 8.532, "c": 8.579}, "sites": [["Rb", "8d", 0.1698, 0.0079, 0.0638], ["B", "4c", -0.0029, 0.25, 0.3186], ["B", "4c", 0.0995, 0.25, 0.6173], ["S", "4c", 0.1251, 0.25, 0.4061], ["S", "4c", 0.1944, 0.25, 0.7617], ["S", "4c", 0.3917, 0.25, 0.0432], ["S", "4c", 0.4655, 0.25, 0.8268], ["S", "4c", 0.4727, 0.25, 0.3826]], "relaxed_in": "r²SCAN+rVV10", "before_relaxation": {"source": "a guess, made by putting other elements into another crystal's structure, and relaxing or resizing it with learned potentials", "space_group": "Pnma", "cell": {"a": 13.178, "b": 8.934, "c": 8.608}, "sites": [["Rb", "8d", 0.1706, 0.0052, 0.0525], ["B", "4c", 0.0027, 0.25, 0.3142], ["B", "4c", 0.1031, 0.25, 0.6128], ["S", "4c", 0.1295, 0.25, 0.403], ["S", "4c", 0.1991, 0.25, 0.7553], ["S", "4c", 0.3966, 0.25, 0.05], ["S", "4c", 0.4694, 0.25, 0.8331], ["S", "4c", 0.4814, 0.25, 0.3875]]}}, "values": {"formation_energy_eV_per_atom": -0.914, "energy_above_hull_meV_per_atom": 14, "cohesive_energy_eV_per_atom": 4.21, "band_gap_eV": 3.06, "gap_is_direct": true, "least_direct_gap_eV": 3.06, "density_g_per_cm3": 2.44, "volume_Å3_per_atom": 26.72, "magnetic_order": "none", "dimensions_of_bonding": 3, "is_polar": false, "nearest_neighbours_Å": {"B–S": 1.76, "Rb–S": 3.28}, "neighbours": {"Rb": "8 S at 3.28 to 3.73 Å", "B1 and B2": "3 S at 1.76 to 1.84 Å", "S1": "2 B at 1.84 Å (104° apart) and 4 Rb (2 at 3.64 and 2 at 3.73 Å)", "S2 and S5": "1 B at 1.76 Å and 4 Rb at 3.28 to 3.34 Å", "S3 and S4": "1 B at 1.82 Å, 1 S at 2.09 Å (B–S–S 102 to 103°) and 2 Rb at 3.58 to 3.62 Å"}, "shortest_distances_of_other_pairs_Å": {"Rb–B": 3.77}, "lowest_mixture_of_other_formulas": [{"formula": "RbBS3", "space_group": "P2_1/c", "share_of_atoms": 0.556, "formation_energy_eV_per_atom": -0.856, "structure_is_from": "the Materials Project"}, {"formula": "RbBS2", "space_group": "R-3c", "share_of_atoms": 0.444, "formation_energy_eV_per_atom": -1.018, "structure_is_from": "the Materials Project"}], "energy_above_that_mixture_meV_per_atom": 14}, "notes_on_the_results": {"notes": ["Through its 3 S, each B shares a corner with 1 B (B–S–B 104°). That count leaves out Rb.", "An estimate puts this formula's other structure higher. It rests on a stored DFT result in the DFT code's r²SCAN, shifted by a fit to the scale of the DFT code's r²SCAN+rVV10. Only the shift depends on a structure that a learned potential relaxed. The nearest is in space group Cmcm, and is estimated to lie about 5 meV per atom higher.", "The relaxed crystal is itself among the listed phases, one built by analogy with a form of Na₂B₂S₅.", "No moments survive from a start with parallel spins.", "The band gap is direct, at a point near k = (0, 0, 0.47). Here k is in the reciprocal axes of the conventional cell."], "on_the_method": {"known_error": "On compounds with a large volume per atom in our tests, it missed measured formation enthalpies by 0.06 eV per atom and volumes by 1.7% on average. Its competing phases and elements may have used any of our builds. Put on one zero, their energies agreed within 0.13 meV per atom in nine of ten, but about one magnetic run in fifty ended in another state."}}, "run_times": {"relaxation_and_ground_state": ["The learned potential PET-MAD, first guess at the structure, which DFT may not use (36 atoms): 9 s on 4 vCPUs (AMD EPYC).", "r²SCAN+rVV10 single point, 2 runs (36 atoms): 13 s (12 k-points, spin-polarised) and 24 s (36 k-points) on 16 vCPUs (Intel Xeon).", "r²SCAN+rVV10 relaxation (36 atoms, 12 k-points, 7 steps): 42 s on 16 vCPUs (Intel Xeon).", "r²SCAN+rVV10 single point with band energies, 5 runs (36 atoms, 18 k-points): from 20 s (bands at 17 k-points) to 41 s (bands at 46 k-points) on 16 vCPUs (Intel Xeon), summing to 2.2 min.", "Together these used 56 vCPU-minutes."]}}